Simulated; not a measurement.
{"material": "amorphous Hf₇₄Al₁₇Si₉ oxide", "nominal_atomic_percent": {"Al": 5.83, "Hf": 25.39, "O": 65.69, "Si": 3.09}, "how_its_cells_were_made": "The learned potential PET-MAD-S 1.6 cooled 6 melts of about 101 atoms (starting temperature 3900 to 4400 K) at 86 to 97 K/ps, with its pressure corrected to DFT's, to 45% of their starting temperature, and then to 300 K in a few ps. VASP, in r²SCAN+rVV10 without spin, then relaxed each glass's atoms and volume at 0 K. Springs kept the hot anions from pairing. So fast a quench leaves more disorder than a real glass has, and the composition may really crystallise or unmix.", "cell": "Number 2 of 6. One cell's values scatter about the glass's.", "atoms_in_the_cell": {"Al": 6, "Hf": 26, "O": 67, "Si": 3}, "structure": {"method": "A learned potential's quench, last relaxed in r²SCAN+rVV10 by our DFT code.", "cubic_cell_side_angstrom": 10.895, "positions_angstrom": {"Al": [[4.32, 9.47, 6.79], [5.36, 5.46, 9.81], [7.63, 6.56, 3.2], [7.87, 6.25, 10.57], [5.89, 10.78, 9.13], [6.16, 7.2, 5.91]], "Hf": [[8.36, 9.98, 3.43], [3.48, 8.11, 9.27], [5.99, 7.97, 1.34], [2.05, 3.26, 3.37], [4.53, 4.19, 5.27], [2.67, 1.62, 6.51], [10.47, 1.37, 5.21], [1.0, 8.04, 6.99], [8.45, 3.27, 10.8], [1.34, 10.03, 3.93], [8.92, 0.45, 8.64], [9.08, 6.31, 6.34], [0.03, 6.27, 9.71], [8.85, 9.02, 0.23], [4.96, 10.39, 4.12], [6.55, 0.96, 1.16], [3.31, 9.96, 1.11], [6.54, 2.63, 7.83], [1.07, 0.01, 9.5], [5.73, 4.23, 1.7], [3.73, 1.88, 10.18], [1.37, 6.29, 4.38], [6.96, 2.06, 4.04], [2.55, 5.1, 7.97], [10.33, 3.18, 7.8], [9.76, 3.63, 2.91]], "O": [[2.47, 1.15, 8.49], [10.02, 10.32, 10.18], [8.41, 2.93, 8.71], [6.94, 0.03, 4.68], [8.9, 2.54, 4.41], [3.05, 10.74, 3.21], [2.93, 3.72, 9.8], [0.49, 4.55, 3.75], [7.31, 7.47, 7.34], [2.42, 0.78, 0.3], [7.32, 9.58, 9.51], [10.66, 1.63, 9.14], [10.02, 3.19, 1.02], [6.02, 6.2, 2.39], [9.25, 5.16, 10.14], [7.5, 6.45, 5.01], [5.86, 4.23, 8.7], [0.45, 2.04, 3.42], [0.74, 7.0, 2.62], [7.05, 0.63, 7.94], [4.06, 0.1, 5.96], [9.3, 4.44, 6.61], [8.06, 7.24, 1.14], [7.8, 1.29, 10.51], [5.32, 8.72, 5.54], [6.24, 6.95, 10.24], [1.69, 7.1, 8.78], [3.29, 2.45, 4.68], [1.87, 6.07, 6.37], [9.43, 1.39, 6.88], [10.74, 7.8, 0.21], [6.96, 4.72, 0.12], [3.0, 8.49, 7.26], [7.37, 2.94, 1.87], [2.27, 9.39, 10.23], [5.04, 5.88, 6.04], [7.3, 8.31, 3.33], [5.04, 1.53, 8.72], [3.01, 5.01, 4.06], [4.9, 9.49, 8.44], [10.53, 7.02, 5.27], [5.03, 0.04, 10.83], [3.43, 3.58, 6.97], [1.41, 0.37, 5.49], [4.83, 9.2, 2.5], [1.56, 5.63, 0.09], [10.14, 10.41, 4.38], [8.94, 9.54, 7.59], [9.83, 9.07, 2.12], [5.66, 3.71, 3.63], [5.47, 1.06, 2.93], [4.23, 8.25, 0.31], [1.45, 9.33, 1.89], [4.02, 6.17, 8.88], [7.22, 9.77, 1.23], [0.73, 9.8, 7.91], [6.14, 2.78, 5.88], [0.81, 2.65, 6.37], [5.15, 2.56, 0.6], [10.29, 6.96, 7.83], [8.12, 0.8, 2.55], [4.31, 5.2, 0.44], [0.67, 4.58, 8.58], [2.65, 3.57, 1.52], [8.71, 7.61, 9.57], [1.74, 8.41, 4.9], [8.73, 5.25, 2.94]], "Si": [[2.76, 4.61, 0.28], [8.0, 8.53, 8.38], [0.29, 8.2, 1.7]]}}, "density": {"method": "The volume that VASP's r²SCAN+rVV10 gave after the learned potential's quench.", "known_error": "It was 4% from the measured density (root mean square) in 45 oxide glasses and dense films.", "g_per_cm3": 7.65}, "thermal_conductivity": {"method": "Calculated by the harmonic theory of Allen and Feldman, in r²SCAN+rVV10 without spin, by our plane-wave PAW DFT code. That relaxed the cell's atoms again at its volume, to 0.003 eV/Å, and found its force constants by perturbation theory, at 500 eV and Γ. They were interpolated to 4×4×4 wavevectors, with the long-ranged forces of the Born charges. A mode's diffusivity sums its couplings to the others by the heat flux, and we gave that sum's delta function a Gaussian's standard deviation of 1.2 meV, which is four spacings of the lower half of the modes. The modes have Bose–Einstein statistics, and the structure is frozen at every temperature. Anharmonicity, the long free paths of sound waves, any electrons' heat and a film's interfaces are left out.", "known_error": "It usually reads low, and it failed its check on films. For about 55 bulk oxide glasses at room temperature, it gave a median 0.8 of the measured value, and 0.65 to 1.1 for eight in ten. About a quarter of those were measured as diffusivities, which we multiplied by our own heat capacities. For 19 oxide and nitride films the median was 0.8 too, but that range was 0.5 to 1.6, and it predicted the changes between one laboratory's films no better than assuming none. In–Zn and In–Ga–Zn oxides read 0.45 to 0.75, and no oxide of Hf or Zr could be checked. Other temperatures are nearly unchecked, and the cold values can be much lower still, as Si₃N₄'s was at 100 K.", "at_300_k_w_per_m_k": 0.742, "along_x_y_and_z_at_300_k_w_per_m_k": [0.745, 0.728, 0.752], "by_temperature_w_per_m_k": {"100 K": 0.354, "150 K": 0.493, "200 K": 0.602, "250 K": 0.682, "300 K": 0.742, "400 K": 0.818, "500 K": 0.861, "600 K": 0.888}}, "dielectric_response": {"method": "Perturbation theory in r²SCAN+rVV10 by our DFT code, on a shifted 2×2×2 mesh, with the ions' part from the harmonic modes at Γ. One soft mode can dominate that part in a cell.", "known_error": "These weren't themselves checked against measurements. In 356 oxide cells both constants were a median 2% above those of a method in VASP, whose static constant erred by about 25% against measured oxides. That one was 1.6 to 1.8 times too high for five of nine films with much La or Zr, and only 0.4 to 0.6 of the four highest measured constants, those of Nb₂O₅, SrTa₂O₆, LaLuO₃ and a bismuth borate.", "electronic_dielectric_constant": 3.78, "static_dielectric_constant": 13.6, "mean_born_charges_e": {"Al": 3.0, "Hf": 4.79, "O": -2.28, "Si": 3.47}}, "run_times": ["r²SCAN+rVV10 relaxation, perturbation theory with a field and Allen–Feldman sums in our DFT code (102 atoms): 839 s on 16 vCPUs (AMD EPYC)."]}